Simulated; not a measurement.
{"formula": "C12H16N2O2S", "space_group": "P-1", "property": "band gap", "method": {"name": "HSE06, without phonons or spin–orbit coupling, but for the values that name the coupling", "program": "dft", "known_error": "In our tests on crystals of molecules or rare-gas atoms, HSE06's gap was 2 to 4.6 eV narrower than our G₀W₀'s and 3.8 narrower than one measured band gap, though 0.3 above one edge of absorption."}, "notes": ["Coordinates of k are in the reciprocal axes of the conventional cell."], "structure": {"cell": {"a": 8.159, "b": 8.21, "c": 10.274, "alpha": 99.83, "beta": 107.41, "gamma": 109.88}, "sites": [["C", "2i", 0.029, 0.2173, 0.478], ["C", "2i", 0.0581, 0.402, 0.7016], ["C", "2i", 0.1208, 0.1641, 0.3821], ["C", "2i", 0.14, 0.3472, 0.6123], ["C", "2i", 0.138, 0.6734, 0.3443], ["C", "2i", 0.1674, 0.8575, 0.5648], ["C", "2i", 0.2298, 0.9917, 0.9687], ["C", "2i", 0.252, 0.8037, 0.4773], ["C", "2i", 0.2656, 0.1784, 0.9446], ["C", "2i", 0.3438, 0.0351, 0.1257], ["C", "2i", 0.4553, 0.2366, 0.193], ["C", "2i", 0.4556, 0.3088, 0.0655], ["H", "2i", 0.049, 0.0191, 0.3239], ["H", "2i", 0.0803, 0.9055, 0.9383], ["H", "2i", 0.1153, 0.238, 0.3028], ["H", "2i", 0.1448, 0.5022, 0.8059], ["H", "2i", 0.1232, 0.7012, 0.0413], ["H", "2i", 0.1547, 0.2191, 0.955], ["H", "2i", 0.2574, 0.9607, 0.6675], ["H", "2i", 0.2687, 0.1972, 0.443], ["H", "2i", 0.2673, 0.1793, 0.839], ["H", "2i", 0.2923, 0.4036, 0.647], ["H", "2i", 0.2808, 0.9131, 0.9058], ["H", "2i", 0.3813, 0.2912, 0.249], ["H", "2i", 0.4043, 0.8616, 0.5124], ["H", "2i", 0.43, 0.6987, 0.9663], ["H", "2i", 0.4051, 0.7296, 0.7278], ["H", "2i", 0.4733, 0.4497, 0.0894], ["O", "2i", 0.1131, 0.4306, 0.1303], ["O", "2i", 0.4319, 0.6447, 0.3137], ["N", "2i", 0.2505, 0.7414, 0.124], ["N", "2i", 0.3573, 0.9251, 0.1982], ["S", "2i", 0.2413, 0.6096, 0.2293]], "relaxed_in": "r²SCAN+rVV10", "starting_structure": "a measured one from the Crystallography Open Database"}, "values": {"band_gap_eV": 4.75, "gap_type": "indirect", "valence_top_at": "zone-boundary point k = (0, 0.5, −0.5)", "conduction_bottom_at": "zone-boundary point k = (0, 0, 0.5)", "least_direct_gap_eV": 4.82, "least_direct_gap_at": "zone-boundary point k = (0, 0, 0.5)", "band_gap_with_spin_orbit_eV": 4.75}, "ground_state": {"method": "r²SCAN+rVV10", "program": "dft", "energy_above_hull_meV_per_atom": 211, "band_gap_eV": 3.87, "magnetic_order": "none"}, "notes_on_the_results": {"notes": ["Spin–orbit coupling doesn't change the gap in r²SCAN on this structure, and so is taken not to change HSE06's.", "The remaining notes are on the crystal's structure and ground state.", "Its volume ends 6% smaller than in the measured structure from which it began. The calculation leaves out thermal and zero-point expansion."]}, "run_times": {"this_property": ["HSE06 single point with band energies (66 atoms, 12 k-points, bands at 8 k-points): 25 s on 16 vCPUs (AMD EPYC).", "r²SCAN single point, 2 runs (66 atoms): 6 s (18 k-points) and 26 s (75 k-points) on 16 vCPUs.", "r²SCAN single point with band energies, 3 runs (66 atoms, 18 k-points): from 10 s (bands at 15 k-points) to 32 s (bands at 98 k-points) on 16 vCPUs (AMD EPYC), summing to 62 s.", "r²SCAN+SOC single point with band energies (66 atoms, 18 k-points, with a search for the band edges over many further k-points): 25 s on 16 vCPUs (AMD EPYC).", "Together these used 38 vCPU-minutes.", "Of these, the runs added for a study of the band edges with spin–orbit coupling (methods run: r²SCAN, r²SCAN+SOC) used 32 vCPU-minutes.", "A calculation may also rest on runs that weren't added for it."]}}